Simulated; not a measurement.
{"formula": "K3Co2PaO6", "space_group": "C2/m", "property": "effective masses", "method": {"name": "r²SCAN+U without spin–orbit coupling or phonons, as the bare bands' conductivity masses, averaged over each edge's carriers at 300 K", "program": "The DFT code and BoltzTraP2 26.3.1"}, "notes": ["A carrier's mass is the harmonic mean over directions.", "The distance to the next band is the least at one k-point, among the states within 0.1 eV of the edge.", "A density-of-states mass is that of one band with both spins which would hold as many carriers.", "The moments are held in their order, which a real crystal may have lost at 300 K. Another order, even of nearly the same energy, can halve or double a heavy mass.", "Values are capped at 50 mₑ. A heavier mass is only rough, and the interpolation's noise can make it far too light.", "These masses can depend strongly on the U, and with the same U two codes differed by a quarter in one of our tests. Real carriers in such a crystal may hop as small polarons, which are left out.", "In reality an actinide's 5f bands are much changed by spin–orbit coupling and by correlation, which are left out, so the figures for any edge that is made of them are only a rough guide.", "Coordinates of k are in the reciprocal axes of the conventional cell.", "The remaining notes are on the crystal's structure and ground state.", "Few compounds of Pa have been made, so a missing competing phase is likelier than usual.", "In our tests on oxides, the gap in r²SCAN with a U missed measured ones by 0.5 eV on average, and was about as often too wide as too narrow.", "r²SCAN+U can choose the wrong magnetic order, or give one to a crystal that really has none."], "caution": "Some of these results are doubtful; see the notes after them.", "values": {"electron_mass_mₑ": 5.6, "electron_masses_by_direction_mₑ": {"along a": 3.6, "along b": 4.0, "normal to the ab plane": "over 50"}, "electron_density_of_states_mass_mₑ": 5.2, "effective_density_of_conduction_states_at_300_K_per_cm3": 3e+20, "conduction_bottom_at": "Γ", "distance_to_the_next_conduction_band_of_its_spin_eV": 0.05, "distance_to_the_conduction_bottom_of_the_other_spin_eV": 0.13, "hole_mass_mₑ": 4.3, "hole_masses_by_direction_mₑ": {"at 2° from a": 3.2, "along b": 3.3, "at 2° from the normal to the ab plane": 12}, "hole_density_of_states_mass_mₑ": 3.9, "effective_density_of_valence_states_at_300_K_per_cm3": 2e+20, "valence_top_at": "zone-boundary point k = (0, 0, 0.5)", "distance_to_the_next_valence_band_of_its_spin_eV": 0.0, "distance_to_the_valence_top_of_the_other_spin_eV": 0.19}, "structure": {"cell": {"a": 5.63, "b": 9.788, "c": 6.415, "beta": 106.66}, "sites": [["K", "2a", 0, 0, 0], ["K", "4g", 0, 0.3238, 0], ["Co", "4h", 0, 0.1665, 0.5], ["Pa", "2d", 0, 0.5, 0.5], ["O", "4i", 0.2298, 0, 0.6878], ["O", "8j", 0.2287, 0.3336, 0.6839]], "relaxed_in": "r²SCAN+U (U = 2.3 eV on Co)", "starting_structure": "a calculated one from the Alexandria database"}, "ground_state": {"method": "r²SCAN+U", "program": "dft", "energy_above_hull_meV_per_atom": 58, "magnetic_order": "ferromagnetic", "kind_of_order_is_decided_in_this_method": false}, "notes_on_the_results": {"notes": ["The conduction band comes within 0.02 eV of its bottom at the zone-boundary point k = (0, 0, 0.5) too.", "Electrons, whose edge lies at Γ: 3.60 mₑ along a, 4.05 along b and 92 normal to the ab plane, with a harmonic mean of 5.60. Their band comes within 0.02 eV of that edge at the zone-boundary point k = (0, 0, 0.5), where the gap counts as direct. Their density-of-states mass, that of one band with both spins which would hold as many carriers as all their valleys do, is 5.24 mₑ. At the edge's own wavevector, the next band of its spin lies 0.18 eV higher. Among the states within 0.1 eV of the edge, that vertical distance falls to about 0.05 eV. The other spin's edge lies about 0.13 eV higher.", "The remaining notes are on the crystal's structure and ground state.", "The magnetic order is undecided, since the lowest states are too close to rank with confidence."], "on_the_method": {"known_error": "We have no test on magnets or on bands as narrow as its electrons' and holes', whose masses depend strongly on the functional and the U, and whose real carriers often hop as small polarons."}}, "run_times": {"this_property": ["r²SCAN+U single point with band energies, 6 runs (12 atoms, 240 k-points, spin-polarised): from 14 s (bands at 9 k-points) to 54 s (bands at 320 k-points) on 16 vCPUs, summing to 3.1 min.", "BoltzTraP2, band interpolation and Boltzmann transport (12 atoms, 9 bands, 374 irreducible k-points): 10 s on 4 vCPUs (AMD EPYC).", "Together these used 51 vCPU-minutes."]}}